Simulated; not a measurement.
{"formula": "TlPO3", "space_group": "P-42_1c", "property": "electric field gradients and quadrupole couplings", "method": {"name": "r²SCAN", "program": "dft", "known_error": "In our tests on 74 crystals, 83 quadrupole couplings of various elements lay typically 10% from the measured ones, and within 25% four times in five, though small ones can be far off."}, "notes": ["The gradients are for atoms at rest. Vzz is the tensor's principal value of largest size. A coupling is the size of eQVzz/h, for the isotope's tabulated quadrupole moment Q (Stone, IAEA, INDC(NDS)-0833, 2021). A site's number counts its element's sites in the structure's order.", "Spin–orbit coupling is left out, which can move the gradients at and beside Tl. In our tests it moved some heavy elements' by next to nothing, and Bi's in Bi₂Se₃ by over half.", "We haven't compared a gradient at Tl1 and Tl2 with measurement, so the known error doesn't cover it.", "The remaining notes are on the crystal's structure and ground state.", "The gap in r²SCAN is typically 20 to 30% too narrow, by our tests.", "With spin–orbit coupling a gap in r²SCAN is usually too narrow, so it needn't be nearer the real one than the gap without."], "caution": "The crystal's structure or ground state is in some doubt; see the notes after the results.", "structure": {"cell": {"a": 7.613, "c": 11.148}, "sites": [["Tl", "4c", 0, 0, 0.167], ["Tl", "4d", 0, 0.5, 0.2251], ["P", "8e", 0.1531, 0.2201, 0.4675], ["O", "8e", 0.0563, 0.8024, 0.4466], ["O", "8e", 0.1177, 0.308, 0.037], ["O", "8e", 0.1982, 0.7697, 0.6547]], "relaxed_in": "r²SCAN", "starting_structure": "a calculated one from the Materials Project"}, "values": {"sites": {"Tl1": {"Vzz_1e21_V_per_m2": -5.57, "asymmetry": 0.03}, "Tl2": {"Vzz_1e21_V_per_m2": 6.71, "asymmetry": 0.31}, "P": {"Vzz_1e21_V_per_m2": -7.97, "asymmetry": 0.64}, "O1": {"Vzz_1e21_V_per_m2": 13.2, "asymmetry": 0.36, "Vzz_axis": "at 23° to its shortest bond (to P)", "isotope": "17O", "quadrupole_coupling_size_MHz": 8.18, "highest_NQR_line_MHz": 2.39}, "O2": {"Vzz_1e21_V_per_m2": 7.75, "asymmetry": 0.19, "Vzz_axis": "towards a neighbouring P", "isotope": "17O", "quadrupole_coupling_size_MHz": 4.8, "highest_NQR_line_MHz": 1.43}, "O3": {"Vzz_1e21_V_per_m2": 7.6, "asymmetry": 0.11, "Vzz_axis": "towards a neighbouring P", "isotope": "17O", "quadrupole_coupling_size_MHz": 4.7, "highest_NQR_line_MHz": 1.41}}}, "ground_state": {"method": "r²SCAN", "program": "dft", "energy_above_hull_meV_per_atom": 0, "magnetic_order": "none"}, "notes_on_the_results": {"notes": ["By Löwdin's projections, O1's p orbital along the axis of Vzz holds 1.48 electrons, and the two across it 1.80 each on average; O2's p orbital along the axis of Vzz holds 1.55 electrons, and the two across it 1.75 each on average; O3's p orbital along the axis of Vzz holds 1.55 electrons, and the two across it 1.75 each on average. These counts move charge from anions to cations, so they compare only between sites with like neighbours, and to about 0.03 electron. In our tests such counts followed large changes of a gradient, but not always those of about 10%.", "The remaining notes are on the crystal's structure and ground state.", "The ground state's band edges weren't searched for again with spin–orbit coupling, so its gap with that may be too wide."]}, "run_times": {"this_property": ["r²SCAN single point with electric field gradients (40 atoms, 64 k-points): 19 s on 16 vCPUs (AMD EPYC).", "r²SCAN single point (40 atoms, 64 k-points): 26 s on 16 vCPUs (AMD EPYC).", "Together these used 12 vCPU-minutes."]}}